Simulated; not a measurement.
{"material": "amorphous SiO₂/largely crystalline HfO₂ with an oxide layer of 75% Ge and 25% Be", "family": "dipole layers between amorphous silica and largely crystalline hafnia", "design": {"dopant": "Ge", "codopant": "Be", "share": 25}, "added_cations_1e14_per_cm2": {"Be": 1.81, "Ge": 5.44}, "method": "Learned potentials made this structure. NEP89 quenched the two films, and PET-MAD relaxed them, and then, with every mass set to 25 u, melted the middle of the stack at 5000 K, held it at 3200 K for 4.5 ps, cooled it to 1400 K in 9 ps and then to 100 K, and relaxed it. r²SCAN at 500 eV (PAW, Γ point, dipole correction) then relaxed it for up to 12 steps, towards 0.12 eV/Å. Atoms tagged 0 stayed where the potentials put them, and those tagged 2 moved as one body. The undoped stacks' and crystalline oxides' values were calculated beforehand in the DFT code, with the same PAW files. A threshold shift is the vacuum step of a blank, which is the same stack with a layer of HfO₂, less this stack's.", "check_against_measurements": "This method missed its check: for six elements, differences between mean shifts were 0.32 V off, where 0.25 was allowed and predicting no change gives 0.44. That supports a large change's direction, and not its size. The other quantities are unchecked. No measured shift was compared for Be. No measured shift was compared for Ge.", "limits": "There is no silicon channel, gate metal or fixed charge, and the layer was put at the interface by hand. The potentials have no explicit long-range electrostatics. PET-MAD's energies favour large dipoles more than r²SCAN's do, so it probably exaggerates differences between layers. The slab's free faces can set its gap. The melt's height is fixed by an assumed volume for each oxide, which the added thickness mostly repeats.", "note": "This is one small glass. Its step scatters from glass to glass by 0.6 to 1.2 V, depending on the layer, so only the mean of many is a prediction. A state's shares are as the DFT code divides it among the atoms, and another division would give other shares.", "zero_of_the_shifts": "The blank only adds HfO₂ to HfO₂, which should shift nothing, yet its vacuum step lies 0.26 ± 0.05 V from that of the stack with no layer, for an unknown cause. So the zero of these shifts is unsure by about that much, and those from the blank were mostly more negative than the measured ones. This layer's mean shift is negative from the blank and positive from the stack with no layer, so the calculation doesn't show which way it moves a threshold.", "threshold_shift_of_all_cells_V": {"mean": -0.013, "standard_error": 0.083, "cells": 125, "mean_from_the_stack_with_no_layer": 0.26}, "r2SCAN": {"vacuum_step_hafnia_less_silica_eV": -2.002, "slab_gap_eV": 3.612, "highest_filled_state_shares": {"O": 0.95, "Si": 0.0, "Hf": 0.05, "Be": 0.0, "Ge": 0.0}, "lowest_empty_state_shares": {"O": 0.57, "Si": 0.02, "Hf": 0.17, "Be": 0.01, "Ge": 0.23}, "threshold_shift_V": 0.976, "largest_force_left_eV_per_angstrom": 0.1, "dopants": {"Be": {"effective_coordination_number": 3.0, "oxygen_bond_angstrom": 1.6, "share_of_its_oxygens_on_Si": 0.43, "share_of_its_oxygens_on_Hf": 0.57}, "Ge": {"effective_coordination_number": 4.06, "oxygen_bond_angstrom": 1.776, "share_of_its_oxygens_on_Si": 0.29, "share_of_its_oxygens_on_Hf": 0.57}}, "Si_O_Si_bridges": 43, "oxygens_on_one_Si": 10, "O_O_bonds": 0}, "structure_from_the_learned_potentials": {"cell_angstrom": [10.5, 10.5, 29.0], "elements": "O Si O Si O O O O O O Si O Si O O O O Si O Si O O O Si O O Si O O O O Si Si Si O O Si O Si O O O O O O O Si Si Si O Si O Si Si O Si O O O O Si O Si Si O O O O O O Si O O Hf O O O O O O O Hf O O Hf O O Hf Hf Hf Hf O O O O O Hf O O O O O Hf O Hf Hf Hf O Hf O Hf Hf O O O Hf O Hf Hf O O O O Hf O O O O O O Hf O O Hf O O Hf O O Hf Hf O O O O O Be Ge O Ge O O O Ge Ge O O O O O O Be O Ge Ge O", "tags": "1000110001011011010110111001100111110001110011100010011110000100000001001121121222111222111222112121122121211221121121122122122221122211211222111111111111111111111111", "positions_angstrom": [[1.009, 3.619, 10.099], [8.499, 0.38, 6.573], [6.005, 5.307, 8.166], [9.253, 5.872, 7.108], [10.162, 5.728, 10.458], [7.03, 3.375, 9.819], [2.183, 1.842, 8.354], [8.112, 10.235, 8.017], [0.698, 2.908, 6.434], [6.442, 8.821, 9.285], [9.8, 2.844, 7.281], [9.08, 3.473, 11.268], [0.992, 2.131, 9.469], [5.594, 0.103, 7.547], [7.096, 1.851, 12.087], [8.58, 3.84, 13.756], [1.512, 9.627, 8.023], [6.35, 0.463, 11.611], [10.091, 1.973, 8.617], [9.541, 7.083, 9.921], [4.726, 4.524, 10.172], [7.318, 10.379, 5.561], [6.238, 0.773, 10.004], [5.313, 5.42, 11.426], [6.518, 2.852, 17.542], [7.854, 5.862, 6.276], [1.434, 7.113, 6.259], [1.318, 9.692, 12.206], [2.675, 8.541, 10.016], [1.994, 0.681, 5.994], [9.397, 4.352, 7.647], [1.44, 8.48, 11.112], [1.115, 0.832, 12.35], [10.477, 4.322, 11.157], [1.747, 7.105, 11.931], [4.97, 0.233, 12.498], [5.011, 2.874, 6.359], [5.503, 6.865, 6.058], [4.252, 7.87, 6.066], [6.994, 9.456, 11.703], [8.434, 1.602, 15.434], [1.026, 1.168, 10.758], [9.069, 6.907, 8.372], [4.816, 9.271, 5.35], [0.091, 8.285, 10.236], [5.739, 6.971, 11.098], [7.477, 3.316, 11.378], [2.5, 8.381, 8.414], [2.096, 2.129, 6.75], [8.59, 2.023, 6.551], [6.812, 8.149, 10.702], [5.71, 4.23, 5.777], [5.738, 3.947, 9.042], [2.951, 6.651, 12.886], [10.03, 0.156, 17.836], [8.491, 5.137, 14.749], [0.626, 4.467, 12.599], [1.685, 7.072, 7.879], [0.053, 6.23, 6.141], [9.991, 10.393, 6.267], [1.025, 9.971, 6.493], [6.555, 4.534, 12.032], [6.66, 10.376, 8.729], [6.28, 5.552, 6.565], [3.852, 8.416, 7.533], [5.303, 1.534, 5.476], [3.381, 3.003, 6.324], [5.571, 2.79, 7.903], [1.128, 8.597, 5.664], [10.22, 1.268, 13.166], [5.718, 0.02, 5.924], [2.946, 6.941, 5.573], [7.528, 6.34, 14.268], [8.232, 9.384, 17.97], [6.439, 9.177, 21.83], [4.61, 5.182, 20.02], [1.193, 5.322, 19.991], [6.437, 3.93, 21.831], [2.027, 1.752, 16.117], [8.19, 3.604, 23.642], [8.189, 8.856, 23.643], [4.687, 5.044, 22.125], [0.392, 3.388, 15.044], [1.05, 10.452, 19.967], [10.006, 1.508, 19.45], [9.938, 9.178, 21.826], [1.196, 1.162, 23.59], [8.188, 10.293, 22.117], [3.59, 5.743, 15.819], [2.837, 1.47, 19.512], [8.223, 4.258, 18.124], [9.941, 1.204, 21.636], [4.69, 1.162, 23.589], [2.935, 3.931, 21.832], [2.972, 10.131, 18.35], [1.499, 7.777, 19.455], [4.689, 10.292, 22.118], [4.878, 10.479, 19.972], [1.186, 3.602, 23.65], [4.411, 7.854, 19.433], [4.748, 2.458, 19.461], [6.438, 6.454, 21.64], [2.938, 7.708, 23.221], [8.292, 5.532, 19.886], [2.937, 2.455, 23.217], [4.69, 3.961, 18.079], [9.938, 2.458, 23.218], [8.115, 4.526, 16.164], [1.052, 9.315, 18.227], [1.184, 8.855, 23.644], [1.188, 5.043, 22.124], [10.149, 6.598, 19.614], [5.472, 1.626, 15.163], [2.94, 1.208, 21.629], [8.159, 0.097, 19.889], [2.924, 6.403, 19.571], [4.684, 3.602, 23.645], [6.179, 6.673, 19.57], [3.449, 1.545, 14.798], [9.941, 3.927, 21.831], [8.181, 1.165, 23.587], [9.739, 8.335, 18.782], [1.194, 6.415, 23.593], [1.187, 10.294, 22.116], [7.052, 8.256, 19.018], [2.943, 6.458, 21.637], [2.936, 9.182, 21.835], [9.938, 6.454, 21.64], [8.19, 6.414, 23.595], [9.749, 5.784, 17.765], [6.523, 1.352, 19.447], [6.436, 1.205, 21.631], [4.689, 8.852, 23.643], [6.439, 7.706, 23.222], [1.173, 2.41, 19.925], [8.195, 2.656, 19.464], [9.938, 7.71, 23.219], [6.392, 5.275, 18.151], [4.248, 3.955, 15.992], [6.436, 2.457, 23.215], [8.19, 5.044, 22.122], [4.688, 6.411, 23.599], [1.062, 7.782, 16.657], [2.74, 3.084, 18.088], [4.029, 5.529, 12.415], [3.82, 7.977, 13.205], [4.142, 9.383, 19.162], [0.304, 6.256, 16.431], [5.181, 6.879, 15.681], [4.676, 9.415, 13.683], [7.873, 8.237, 16.357], [10.064, 5.83, 14.846], [3.604, 10.12, 14.858], [9.563, 2.441, 14.316], [6.718, 7.593, 15.231], [10.211, 3.006, 17.789], [6.251, 9.004, 14.301], [8.218, 7.394, 10.764], [2.356, 1.525, 13.131], [2.272, 5.91, 14.211], [3.622, 5.786, 17.793], [0.775, 4.806, 14.045], [6.858, 0.415, 17.509], [1.251, 3.169, 16.891], [6.832, 1.672, 16.195], [1.565, 4.983, 16.548]]}, "structure_after_r2SCAN": {"cell_angstrom": [10.5, 10.5, 29.0], "elements": "O Si O Si O O O O O O Si O Si O O O O Si O Si O O O Si O O Si O O O O Si Si Si O O Si O Si O O O O O O O Si Si Si O Si O Si Si O Si O O O O Si O Si Si O O O O O O Si O O Hf O O O O O O O Hf O O Hf O O Hf Hf Hf Hf O O O O O Hf O O O O O Hf O Hf Hf Hf O Hf O Hf Hf O O O Hf O Hf Hf O O O O Hf O O O O O O Hf O O Hf O O Hf O O Hf Hf O O O O O Be Ge O Ge O O O Ge Ge O O O O O O Be O Ge Ge O", "tags": "1000110001011011010110111001100111110001110011100010011110000100000001001121121222111222111222112121122121211221121121122122122221122211211222111111111111111111111111", "positions_angstrom": [[1.047, 3.602, 10.05], [8.499, 0.38, 6.573], [6.005, 5.307, 8.166], [9.253, 5.872, 7.108], [10.19, 5.701, 10.469], [7.046, 3.369, 9.797], [2.183, 1.842, 8.354], [8.112, 10.235, 8.017], [0.698, 2.908, 6.434], [6.454, 8.812, 9.28], [9.8, 2.844, 7.281], [9.136, 3.43, 11.213], [1.004, 2.105, 9.458], [5.594, 0.103, 7.547], [7.155, 1.827, 12.053], [8.754, 3.678, 13.722], [1.512, 9.627, 8.023], [6.404, 0.438, 11.602], [10.091, 1.973, 8.617], [9.579, 7.054, 9.917], [4.765, 4.528, 10.203], [7.318, 10.379, 5.561], [6.217, 0.756, 10.006], [5.408, 5.407, 11.441], [6.775, 2.624, 17.434], [7.854, 5.862, 6.276], [1.434, 7.113, 6.259], [1.45, 9.626, 12.184], [2.729, 8.51, 10.006], [1.994, 0.681, 5.994], [9.397, 4.352, 7.647], [1.519, 8.407, 11.111], [1.276, 0.763, 12.312], [10.531, 4.282, 11.126], [1.858, 7.025, 11.912], [5.063, 0.152, 12.532], [5.011, 2.874, 6.359], [5.503, 6.865, 6.058], [4.252, 7.87, 6.066], [7.09, 9.456, 11.667], [8.697, 1.423, 15.401], [1.116, 1.134, 10.735], [9.069, 6.907, 8.372], [4.816, 9.271, 5.35], [0.154, 8.23, 10.256], [5.797, 6.965, 11.119], [7.538, 3.284, 11.34], [2.5, 8.381, 8.414], [2.096, 2.129, 6.75], [8.59, 2.023, 6.551], [6.864, 8.144, 10.688], [5.71, 4.23, 5.777], [5.738, 3.947, 9.042], [3.036, 6.589, 12.903], [10.307, -0.064, 17.73], [8.68, 4.988, 14.688], [0.729, 4.36, 12.547], [1.685, 7.072, 7.879], [0.053, 6.23, 6.141], [9.991, 10.393, 6.267], [1.025, 9.971, 6.493], [6.65, 4.51, 12.025], [6.66, 10.376, 8.729], [6.28, 5.552, 6.565], [3.852, 8.416, 7.533], [5.303, 1.534, 5.476], [3.381, 3.003, 6.324], [5.571, 2.79, 7.903], [1.128, 8.597, 5.664], [10.389, 1.162, 13.127], [5.718, 0.02, 5.924], [2.946, 6.941, 5.573], [7.731, 6.182, 14.17], [8.51, 9.144, 17.881], [6.729, 8.92, 21.722], [4.88, 4.923, 19.909], [1.478, 5.083, 19.894], [6.726, 3.673, 21.723], [2.243, 1.582, 16.04], [8.479, 3.347, 23.534], [8.479, 8.598, 23.535], [4.977, 4.787, 22.017], [0.605, 3.256, 14.994], [1.336, 10.194, 19.863], [10.277, 1.264, 19.35], [10.227, 8.921, 21.719], [1.485, 0.904, 23.482], [8.477, 10.036, 22.009], [3.813, 5.483, 15.69], [3.121, 1.221, 19.404], [8.502, 4.032, 18.048], [10.231, 0.946, 21.528], [4.979, 0.904, 23.481], [3.225, 3.674, 21.724], [3.263, 9.887, 18.244], [1.792, 7.51, 19.281], [4.979, 10.035, 22.01], [5.153, 10.22, 19.871], [1.476, 3.345, 23.542], [4.692, 7.604, 19.317], [5.032, 2.21, 19.353], [6.728, 6.197, 21.532], [3.227, 7.451, 23.113], [8.582, 5.276, 19.801], [3.227, 2.198, 23.109], [4.962, 3.706, 17.961], [10.228, 2.2, 23.11], [8.331, 4.384, 16.108], [1.334, 9.092, 18.091], [1.473, 8.598, 23.536], [1.478, 4.785, 22.016], [10.445, 6.377, 19.515], [5.742, 1.406, 15.069], [3.23, 0.951, 21.522], [8.443, -0.154, 19.788], [3.209, 6.14, 19.444], [4.974, 3.345, 23.537], [6.458, 6.427, 19.47], [3.679, 1.483, 14.728], [10.231, 3.67, 21.723], [8.471, 0.908, 23.479], [10.033, 8.122, 18.689], [1.484, 6.157, 23.486], [1.476, 10.037, 22.008], [7.365, 7.996, 18.945], [3.232, 6.201, 21.529], [3.226, 8.925, 21.727], [10.227, 6.196, 21.532], [8.48, 6.156, 23.487], [10.012, 5.575, 17.686], [6.801, 1.109, 19.348], [6.726, 0.947, 21.523], [4.979, 8.594, 23.535], [6.729, 7.448, 23.114], [1.453, 2.145, 19.828], [8.452, 2.406, 19.373], [10.228, 7.453, 23.111], [6.659, 5.028, 18.072], [4.407, 3.661, 15.826], [6.726, 2.199, 23.107], [8.48, 4.786, 22.014], [4.978, 6.154, 23.491], [1.285, 7.601, 16.535], [3.011, 2.868, 18.014], [4.171, 5.491, 12.492], [3.854, 7.926, 13.278], [4.425, 9.132, 19.047], [0.542, 6.065, 16.34], [5.397, 6.632, 15.579], [4.807, 9.316, 13.714], [8.063, 8.035, 16.265], [10.247, 5.68, 14.785], [3.79, 10.055, 14.908], [9.768, 2.316, 14.287], [6.901, 7.408, 15.137], [10.463, 2.797, 17.729], [6.392, 8.821, 14.234], [8.26, 7.379, 10.755], [2.533, 1.442, 13.085], [2.368, 5.782, 14.194], [3.927, 5.535, 17.658], [0.928, 4.677, 13.986], [7.125, 0.177, 17.424], [1.494, 2.992, 16.828], [7.083, 1.437, 16.107], [1.809, 4.802, 16.514]]}, "run_times": ["melt and quench of 2 cells with the learned potential PET-MAD, 64 runs (166 atoms): 2,776 to 7,722 s each on 4 vCPUs (AMD EPYC, Intel Xeon).", "r²SCAN relaxation, 128 runs (166 atoms): 108 to 814 s each on 16 vCPUs (AMD EPYC, Intel Xeon).", "HSE06 single point, 4 runs (166 atoms): 473 to 689 s each on 16 vCPUs (AMD EPYC)."]}